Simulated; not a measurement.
{"formula": "LaMg7Ni5", "space_group": "Imm2", "property": "relaxed structure and formation energy", "method": {"name": "r²SCAN", "program": "dft", "known_error": "On alloys and other crystals with few anions or none in our tests, it missed measured formation enthalpies by 0.05 eV per atom and volumes by 1.5% on average. Its competing phases and elements may have used any of our builds. Put on one zero, their energies agreed within 0.13 meV per atom in nine of ten, but about one magnetic run in fifty ended in another state."}, "notes": ["A learned potential took the relaxation's first steps, and DFT finished it. No distortion of lower symmetry was looked for, except any that an order of spins or orbitals brings, so the crystal may be unstable against one.", "The hull is built from a list of measured and predicted phases of these elements, in the same method. Most of those were relaxed by a learned potential and then loosely by DFT, which in a few left the potential's cell as it was.", "In our tests the cohesive energies of 22 transition metals missed by 0.4 eV per atom on average, and a compound carries its elements' errors in proportion.", "The states at the Fermi level are averaged over about 0.1 eV.", "A label such as Mg1 counts that element's sites, in the structure's order.", "The formation energy is relative to double hcp La, hcp Mg and ferromagnetic fcc Ni.", "Our list of phases has no other structure of this formula, so none was compared."], "structure": {"cell": {"a": 5.281, "b": 9.087, "c": 9.173}, "sites": [["La", "2a", 0, 0, 0], ["Mg", "2a", 0, 0, 0.3171], ["Mg", "2a", 0, 0, 0.6376], ["Mg", "2b", 0, 0.5, 0.2233], ["Mg", "4d", 0, 0.2909, 0.4587], ["Mg", "4d", 0, 0.3424, 0.9335], ["Ni", "2b", 0, 0.5, 0.6796], ["Ni", "8e", 0.2448, 0.2404, 0.198]], "relaxed_in": "r²SCAN", "before_relaxation": {"source": "a calculated one from the Alexandria database", "space_group": "Imm2", "cell": {"a": 5.319, "b": 9.152, "c": 9.226}, "sites": [["La", "2a", 0, 0, 0], ["Mg", "2a", 0, 0, 0.3178], ["Mg", "2a", 0, 0, 0.6378], ["Mg", "2b", 0, 0.5, 0.2239], ["Mg", "4d", 0, 0.2917, 0.4587], ["Mg", "4d", 0, 0.3423, 0.9341], ["Ni", "2b", 0, 0.5, 0.6788], ["Ni", "8e", 0.2437, 0.2408, 0.1978]]}}, "values": {"formation_energy_eV_per_atom": -0.082, "energy_above_hull_meV_per_atom": 81, "cohesive_energy_eV_per_atom": 3.1, "band_gap_eV": 0.0, "states_at_fermi_level_per_eV_per_atom": 0.49, "unenhanced_sommerfeld_coefficient_mJ_per_K2_per_mol_of_atoms": 1.16, "density_g_per_cm3": 4.55, "volume_Å3_per_atom": 16.93, "magnetic_order": "none", "dimensions_of_bonding": 3, "is_polar": true, "nearest_neighbours_Å": {"Ni–Ni": 2.57, "Mg–Ni": 2.59, "Mg–Mg": 2.76, "La–Mg": 2.91}, "neighbours": {"La": "10 Mg at 2.91 to 3.66 Å and 6 Ni (2 at 3.11 and 4 at 3.12 Å)", "Mg1": "6 Ni (4 at 2.76 and 2 at 2.93 Å), 1 La at 2.91 Å and 7 Mg (1 at 2.94, 2 at 2.95 and 4 at 3.19 Å)", "Mg2": "5 Mg (2 at 2.76, 1 at 2.94 and 2 at 3.11 Å), 4 Ni at 2.77 Å and 1 La at 3.32 Å", "Mg3": "4 Ni at 2.70 Å, 6 Mg (2 at 2.76, 2 at 2.88 and 2 at 3.02 Å) and 2 La at 3.66 Å", "Mg4": "5 Ni (2 at 2.59, 2 at 2.76 and 1 at 2.78 Å), 5 Mg at 2.88 to 3.11 Å and 2 La at 3.28 Å", "Mg5": "5 Ni (2 at 2.65, 1 at 2.73 and 2 at 2.90 Å), 6 Mg at 2.86 to 3.19 Å and 1 La at 3.17 Å", "Ni1": "4 Ni at 2.57 Å, 6 Mg (2 at 2.73, 2 at 2.78 and 2 at 2.93 Å) and 2 La at 3.11 Å [distorted icosahedron]", "Ni2": "3 Ni (1 at 2.57, 1 at 2.59 and 1 at 2.70 Å), 7 Mg at 2.59 to 2.90 Å and 1 La at 3.12 Å"}, "lowest_mixture_of_other_formulas": [{"formula": "Mg2Ni", "space_group": "P6_222", "share_of_atoms": 0.577, "formation_energy_eV_per_atom": -0.123, "structure_is_from": "the Materials Project"}, {"formula": "LaMg2Ni3", "space_group": "P6/mmm", "share_of_atoms": 0.346, "formation_energy_eV_per_atom": -0.221, "structure_is_by_analogy": true}, {"formula": "LaMg2Ni", "space_group": "Cmcm", "share_of_atoms": 0.077, "formation_energy_eV_per_atom": -0.208, "structure_is_from": "the Materials Project"}], "energy_above_that_mixture_meV_per_atom": 81}, "notes_on_the_results": {"notes": ["No lower state came from starting with parallel or opposed spins."]}, "run_times": {"relaxation_and_ground_state": ["The learned potential PET-OMat, first guess at the structure, which DFT may not use (13 atoms): 11 s on 4 vCPUs (AMD EPYC).", "r²SCAN single point, 6 runs (13 atoms): from 11 s (160 k-points, light settings) to 50 s (160 k-points, spin-polarised, light settings) on 4 vCPUs, summing to 3.0 min.", "r²SCAN single point, 4 runs: from 17 s (13 atoms, 384 k-points) to 79 s (26 atoms, 80 k-points, spin-polarised, light settings) on 16 vCPUs, summing to 3.3 min.", "r²SCAN relaxation (13 atoms, 160 k-points, 5 steps): 19 s on 16 vCPUs (Intel Xeon).", "r²SCAN single point with band energies (13 atoms, 256 k-points, bands at 228 k-points): 35 s on 16 vCPUs (Intel Xeon).", "Together these used 80 vCPU-minutes."]}}